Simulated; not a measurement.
{"formula": "Ba2TiSi2O8", "space_group": "P4bm", "property": "point defect", "of": {"defect": "K on Ba's site"}, "method": {"name": "r²SCAN supercell at one k-point, searched from several starting structures in PBEsol, corrected for its size, and set against HSE06's band edges", "program": "VASP 6.6.1, with our DFT code for the band edges and the permittivity, and pydefect 0.10.1 for the correction", "known_error": "Twenty-four acceptors' levels were 0.26 eV from measured ones on average, and mostly too deep, and localised holes were up to 0.8 eV too deep; formation energies were 0.5 eV off for Schottky and Frenkel pairs, nearly all in halides, and a like calculation of neutral oxygen vacancies was 0.8 eV off."}, "notes": ["Charges from +1 to −1 were calculated, in a supercell of 52 atoms whose images lie 10.0 Å apart. There, at one mean-value k-point, away from Γ, VASP relaxed ten defect structures with PBEsol, and then, with r²SCAN, the best at each charge that the defect held. A relaxation stops, often at its first step in the second functional, once it is predicted to gain under 4 meV more in the first or 8 meV in the second, and that gain is counted. One that runs out of steps may have up to 50 meV left. The size correction (after Kumagai and Oba) uses a static permittivity of 8.1 to 16.4 by axis.", "Only the nearest neighbours are listed, so longer bonds may be left out. In such a compound of Ti, HSE06's gap may be too wide as well as too narrow, and the levels' depths err with it. The edges' error also passes into the formation energies of charged states, and of those with a shallow or localised carrier.", "The remaining notes are on the crystal's structure and ground state.", "In a wide-gap oxide of Ti, V, Nb, Ta, Mo or W, the gap in r²SCAN is typically 0 to 15% below the measured edge of absorption, by our tests."], "caution": "Some of these results are doubtful; see the notes after them.", "values": {"host_band_gap_eV": 5.85, "stable_charges": [0, -1], "further_charges_may_be_stable": true, "transition_levels": [{"charges": "0/-1", "above_valence_band_eV": 1.44, "below_conduction_band_eV": 4.41, "kind": "hole localised at the defect"}], "formation_energy_with_fermi_level_at_valence_band_top_eV": {"+1": 2.44, "0": 1.62, "-1": 3.06}, "formation_energy_with_fermi_level_in_mid_gap_eV": 0.13, "growth_for_these_energies": {"favours_the_defect": "most", "chemical_potentials_from_elements_at_0_K_eV": {"K": -2.27, "Ba": -5.58}, "in_equilibrium_with": ["O₂ gas at 1000 K and 1 bar", "solid K₂TiSi₂O₇ (structure by analogy)"]}, "unpaired_electrons": {"0": 1, "-1": 0}, "capture_of_a_carrier": {"charge_before": 0, "captures": "electron", "zero_phonon_line_eV": 4.41, "relaxation_energy_eV": 1.68, "mean_phonon_energy_meV": 66, "huang_rhys_factor": 25.4, "classical_barrier_to_nonradiative_capture_eV": 1.11, "emission_peak_if_radiative_eV": 2.73, "emission_width_at_300_K_eV": 0.85}}, "structure": {"cell": {"a": 8.552, "c": 5.214}, "sites": [["Ba", "4c", 0.1731, 0.6731, 0], ["Ti", "2a", 0, 0, 0.4596], ["Si", "4c", 0.3719, 0.8719, 0.4831], ["O", "2a", 0, 0, 0.7833], ["O", "2b", 0.5, 0, 0.3673], ["O", "4c", 0.3736, 0.8736, 0.7884], ["O", "8d", 0.0772, 0.2073, 0.3518]], "relaxed_in": "r²SCAN", "starting_structure": "a measured one from the Crystallography Open Database"}, "ground_state": {"method": "r²SCAN", "program": "our DFT code", "energy_above_hull_meV_per_atom": 0, "magnetic_order": "none"}, "notes_on_the_results": {"notes": ["Aligned by the mean electrostatic potential, HSE06's valence-band top lies 0.80 eV below r²SCAN's, and its conduction-band bottom 0.70 eV above r²SCAN's, whose gap is 4.36 eV with the supercell's settings. Unless it is said below, a deep level stays put while those edges move, so its depth changes by that edge's shift.", "At the level (0/−1) the hole is localised on a pair of O that were 3.00 Å apart. Its energy is taken from the orbital that it empties, in the distorted cell with that orbital filled, since r²SCAN would spread it out, and moves with the valence-band top from r²SCAN to HSE06. It isn't known whether the defect can turn positive, since no starting structure put a second hole into the first one's distortion.", "At a charge of −1, it has 8 O at 2.72 to 3.08 Å, where Ba had 8 O at 2.66 to 3.00 Å. At a charge of 0 the defect has the localised hole. It is shared by two O, which close from 3.00 to 2.36 Å and hold 57% and 33% of its orbital.", "At a charge of 0 the defect can capture an electron from the conduction-band bottom, which frees 4.41 eV. The atoms then move, by 4.2 amu^½ Å in mass-weighted distance, and give 1.68 eV to phonons, so the emission peaks at 2.73 eV. Of that relaxation, 0.48 eV is the correction for the cell's size, mostly for the ions' polarisation beyond it. The motion and its forces are only those within the cell. By the forces that set off that motion, the phonons' mean energy is 66 meV, and so the Huang–Rhys factor is 25. That makes the band 0.79 eV wide at half its height in the cold, and 0.85 eV at 300 K. The two states' parabolas cross 1.1 eV up, which is the classical barrier to capture without light. Any error in HSE06's gap passes into these energies. Stiff modes rule the phonons' mean energy, so the Huang–Rhys factor is a lower bound. The electron is taken from its band's edge, though by this method it first traps itself in this crystal, by 1.14 eV, which would lower the zero-phonon line by as much. In our tests in GaN, this method's emission peaks were 0.15 to 0.9 eV too low.", "By this method a hole also traps itself in the perfect crystal, by 0.80 eV, so no more than the rest of its depth binds it to the defect.", "O₂ is taken as no richer than at 1000 K and 1 bar, and all else is at 0 K. With the Fermi level less than 2.79 eV below the conduction-band bottom its energy is below zero, so it would form until it had pushed the Fermi level back."]}, "run_times": {"this_property": ["Our DFT code, r²SCAN single point (26 atoms, 24 k-points): 9 s on 4 vCPUs (Intel Xeon 6975P-C).", "Our DFT code, HSE06 single point with band energies (26 atoms, 16 k-points, bands at 5 k-points): 2.0 min on 16 vCPUs (AMD EPYC).", "Our DFT code, r²SCAN single point with band energies (26 atoms, 54 k-points, bands at 4 k-points): 25 s on 4 vCPUs (Intel Xeon 6975P-C).", "Our DFT code, r²SCAN DFPT Γ-point phonons, permittivity and Born charges with their ground state (26 atoms, 24 k-points, further k-points of its own for the field's response): 98 s on 16 vCPUs (AMD EPYC).", "pydefect, finite-size charge corrections, 19 runs: 1 to 3 s each on 4 vCPUs (AMD EPYC), summing to 42 s.", "Its runs, timed or not, include those on the perfect crystal, and any on an element, but not those behind its hull of competing phases."]}}